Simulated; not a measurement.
{"molecule": "RhH(CO)", "what": "The cross section and rate for the ionisation of carbonylhydridorhodium by electrons, with its polarisability, in the gas", "formula": "CHORh", "ligands": {"CO": "carbonyl"}, "about": "Each species is calculated as one molecule in vacuum, in its lowest form found. Molecules are chosen to fill series, and some have never been made.", "series": ["The ions of MH(CO), in the gas", "The ions of Rh(CO)X, in the gas", "The ions of RhHL (L neutral), in the gas", "The ions of RhH(CO)ₙ, in the gas"], "method": {"structure": "The lowest form found of the neutral, a singlet, from starts that the learned potential OrbMol-v2 proposed. It was relaxed in ωB97X-D3(BJ), in PySCF.", "cross_section": "The binary-encounter-Bethe (BEB) model of Kim and Rudd (Phys. Rev. A 50, 3954), a formula with no fitted constant, on the binding and kinetic energies of Hartree–Fock orbitals from PySCF 2.15.1. Those are in def2-TZVP. The level with the largest share (97%) of the orbital that ωB97X-D3(BJ)'s ion lacks is moved to ωB97M-V's vertical ionisation energy, as is any that lies above that, and the others keep Hartree–Fock's energies, which are often too deep. The rates depend strongly on those levels, so they're rougher than the peak. It's the total over all the ions that a collision gives, but leaves out excitation followed by autoionisation. Orbitals of like energies are listed together. Atoms beyond Ne have that basis uncontracted, and SBKJC core potentials, after Huo and Kim (Chem. Phys. Lett. 319, 576). Ionisation from those cores is left out.", "on_G₀W₀'s_levels": "The same sum, on ωB97X-D3(BJ)'s orbitals in that basis, with their binding energies from PySCF's G₀W₀ (density-fitted, by analytic continuation), and with no level moved. Each estimates a band of the photoelectron spectrum, without spin–orbit coupling, though beyond about 20 eV a real band often breaks up into satellites. Levels that DFT puts deeper than 40 eV only keep DFT's energies, and are marked so. A level's make-up is Löwdin's, in the free atoms' orbitals.", "dipole_and_polarisability": "ωB97M-V without its VV10 term, in PySCF, with all electrons in x2c-TZVPPall and diffuse functions. The polarisability is the electronic part alone, from the dipole in small static fields."}, "checks_against_measurements": ["On 1 measured peak cross section of a transition metal's compound, BEB on Hartree–Fock's levels is off by 0.30 Å² (2.0%), but that is too few to judge. BEB on G₀W₀'s levels is off by 9.7%.", "The rates, and the cross sections away from the peak, aren't checked.", "On 23 measured first photoelectron bands of transition metals' compounds (mostly closed shells), G₀W₀ is off by a mean of 0.25 eV (2.6%) and at most 0.7 eV, which passes the limit of 5% that was set beforehand. Their deeper levels aren't checked.", "On 16 measured polarisabilities (of hydrides, halides, three metallocenes and OsO4), ωB97M-V is off by a mean of 0.31 Å³ (3.6%), which passes the limit of 6% that was set beforehand, as do its trends. It had no case like this one, so this counts as unchecked."], "vertical_ionisation_energy_eV": {"ωB97M-V": 8.14, "PBE0-D3(BJ)": 8.2, "r²SCAN-D4": 8.27, "B2GP-PLYP-D3(BJ)": 8.39, "CCSD(T)": 8.31}, "Hartree–Fock_orbitals_[binding_eV,kinetic_eV,electrons]": [[9.0, 58.5, 2, "moved to the ionisation energy"], [10.5, 71.0, 4], [11.5, 70.1, 2], [12.4, 39.0, 2], [17.0, 52.0, 4], [17.6, 55.7, 2], [21.5, 68.4, 2], [40.4, 77.3, 2], [63.4, 64.4, 6], [100.7, 43.0, 2], [309.4, 436.2, 2], [561.4, 794.4, 2]], "BEB_cross_section_Å²": {"10 eV": 0.269, "12 eV": 0.779, "15 eV": 1.91, "20 eV": 3.68, "30 eV": 6.32, "50 eV": 8.51, "70 eV": 9.11, "100 eV": 9.08, "200 eV": 7.57, "500 eV": 4.66, "1000 eV": 2.88}, "its_peak": {"eV": 82, "Å²": 9.18}, "BEB_rate_coefficient_for_Maxwellian_electrons_m³_per_s": {"kT = 2 eV": {"value": 4.2e-16, "with_the_methods'_highest_and_lowest_ionisation_energies": [3.7e-16, 4.2e-16]}, "kT = 3 eV": {"value": 2.7e-15, "with_the_methods'_highest_and_lowest_ionisation_energies": [2.5e-15, 2.7e-15]}, "kT = 5 eV": {"value": 1.5e-14, "with_the_methods'_highest_and_lowest_ionisation_energies": [1.4e-14, 1.5e-14]}, "kT = 10 eV": {"value": 6.7e-14, "with_the_methods'_highest_and_lowest_ionisation_energies": [6.6e-14, 6.7e-14]}}, "on_G₀W₀'s_levels": {"G₀W₀_levels_[binding_eV,kinetic_eV,electrons,make-up]": [[7.9, 60.7, 2, "77% Rh 4d"], [8.7, 71.6, 2, "99% Rh 4d"], [9.2, 68.9, 2, "84% Rh 4d"], [9.9, 68.9, 2, "85% Rh 4d"], [12.2, 39.7, 2, "46% H 1s, 42% Rh 4d"], [15.5, 52.2, 4, "61% O 2p, 32% C 2p"], [15.6, 58.9, 2, "31% O 2p, 21% C 2p"], [18.6, 67.2, 2, "41% O 2p, 25% C 2s"], [34.3, 78.4, 2, "57% O 2s"], [55.5, 65.1, 4, "100% Rh 4p", "DFT's"], [56.4, 64.5, 2, "98% Rh 4p", "DFT's"], [89.0, 43.7, 2, "97% Rh 4s", "DFT's"], [282.7, 435.4, 2, "99% C 1s", "DFT's"], [524.6, 793.7, 2, "100% O 1s", "DFT's"]], "BEB_cross_section_Å²": {"8 eV": 0.0145, "10 eV": 0.536, "12 eV": 1.4, "15 eV": 2.74, "20 eV": 4.94, "30 eV": 7.88, "50 eV": 10.2, "70 eV": 10.8, "100 eV": 10.6, "200 eV": 8.75, "500 eV": 5.33, "1000 eV": 3.28}, "its_peak": {"eV": 78, "Å²": 10.8}, "BEB_rate_coefficient_for_Maxwellian_electrons_m³_per_s": {"kT = 2 eV": 6.9e-16, "kT = 3 eV": 4.1e-15, "kT = 5 eV": 2e-14, "kT = 10 eV": 8.6e-14}, "agreement": "Its first level, at 7.89 eV, is 3% below ωB97M-V's vertical ionisation energy without its spin–orbit shift. Its peak is 18% above that on Hartree–Fock's levels, and its rate at kT = 3 eV is 52% above theirs."}, "in_ωB97M-V": {"dipole_moment_D": 3.32, "mean_polarisability_Å³": 7.46}, "atoms_in_ωB97X-D3(BJ)_Å": "Rh 0.000 0.000 0.000; H -0.522 1.001 1.015; C 0.311 -0.934 1.483; O 0.499 -1.509 2.456", "run_times": ["ωB97X-D3(BJ) relaxations of a neutral species, with its vibrations, and its single points in four functionals and with spin–orbit coupling, and its ions at that structure, its Hartree–Fock orbitals and its dipole in small fields, in PySCF (4 atoms): 384 s on 4 vCPUs (AMD EPYC).", "a repeat of a neutral's Hartree–Fock orbitals, in PySCF (4 atoms): 9 s on 16 vCPUs (AMD EPYC).", "ωB97X-D3(BJ) single points of a neutral and its cation, with the neutral's Hartree–Fock orbitals and G0W0 levels, in PySCF (4 atoms): 14 s on 4 vCPUs (AMD EPYC)."]}